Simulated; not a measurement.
{"formula": "Y2Al3Si2", "space_group": "C2/m", "property": "surface energy and work function", "of": {"face": "(0 1 0)", "termination": "Y2Al3Si2, with Y2Al3Si2 at 2.02 Å beneath it as cut"}, "method": {"name": "r²SCAN on a slab", "program": "dft", "known_error": "In our r²SCAN tests, work functions were 0.2 eV too low on average and up to 0.7 (37 faces of 16 crystals), and five elements' mean surface energies within 21% of measurement; compounds' are untested."}, "notes": ["The surface stress is rough: in our test on one face of a metal, it went from 0.8 to 1.9 N/m with the mesh and the thickness.", "The cut breaks 12.1 Y–Al (3.02 to 3.19 Å), 12.1 Y–Si (2.97 to 3.00 Å), 9.1 Al–Al (2.77 to 3.06 Å) and 6.1 Al–Si (2.61 Å) bonds per nm², for the two new faces together.", "The slab is bare and stoichiometric. A learned potential (PET-OMat) chose its cut and starting positions, from which r²SCAN relaxed it. A reconstruction may have been missed, and no other thickness was tried."], "structure": {"cell": {"a": 10.169, "b": 4.04, "c": 6.61, "beta": 101.09}, "sites": [["Y", "4i", 0.3797, 0, 0.6778], ["Al", "2a", 0, 0, 0], ["Al", "4i", 0.3066, 0, 0.1317], ["Si", "4i", 0.092, 0, 0.6414]], "relaxed_in": "r²SCAN", "starting_structure": "a measured one from the Crystallography Open Database", "slab": {"atoms": 42, "thickness_A": 12.1, "surface_cell": {"a": 6.61, "b": 10.17, "gamma": 78.9}}}, "values": {"surface_energy_J_per_m2": 1.32, "work_function_eV": 3.9, "tensile_surface_stress_averaged_over_directions_N_per_m": 2.3, "outer_atoms_move_out_from_slab_middle_A": {"Y": 0.03, "Al": -0.02, "Si": 0.14}}, "ground_state": {"method": "r²SCAN", "program": "dft", "energy_above_hull_meV_per_atom": 0, "magnetic_order": "none"}, "run_times": {"this_property": ["The learned potential PET-OMat, first guess at the structure, which DFT may not use (7 atoms): 8 s on 4 vCPUs (AMD EPYC).", "The learned potential PET-OMat, screening and relaxations of candidate slabs, 3 runs (at most 112 atoms): from 30 s (1 face) to 2.4 min (15 faces) on 16 vCPUs (AMD EPYC), summing to 3.4 min.", "r²SCAN relaxation in a fixed cell, 4 runs (cell with vacuum, 5 steps): from 12 s (14 atoms, 81 k-points) to 42 s (35 atoms, 28 k-points) on 16 vCPUs (AMD EPYC), summing to 2.0 min.", "r²SCAN single point, 8 runs: from 11 s (14 atoms, 196 k-points, cell with vacuum) to 55 s (42 atoms, 54 k-points, cell with vacuum) on 16 vCPUs (AMD EPYC), summing to 3.2 min.", "Together these used 2.3 vCPU-hours.", "These runs were for 4 cuts of its faces together."]}}